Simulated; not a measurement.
{"formula": "Sr8Co3N8", "space_group": "C2/m", "property": "magnetic ordering temperature, exchange couplings and magnons", "method": {"name": "r²SCAN linear response, with a classical Monte Carlo", "program": "The DFT code and UppASD 6.0.2", "known_error": "On insulators it came within a fifth of the measured ordering temperature for 10 of 16 in our first test, but within a quarter for only 3 of 11 in a second, where it gave 0.5 to 5 times the measured one."}, "notes": ["These values belong to the calculated collinear order, which may well not be the real one, and another order would have others.", "The spins are turned slightly, with all the electrons free to relax, and the energy is mapped on E = −Σ J e·e over pairs of unit vectors, so a positive J favours parallel spins.", "The response is on a k-mesh of 48 points, with 392 empty bands and a smearing of 0.05 eV.", "The model leaves out anisotropy, which can hold a collinear order against a small gain.", "The Curie–Weiss temperature is much rougher than an ordering temperature, and can have the wrong sign where couplings compete.", "A coupling's neighbours are the number of such pairs that an atom of its first site has, on average.", "An element's sites are numbered as they come in the structure.", "The remaining notes are on the crystal's structure and ground state.", "r²SCAN can choose the wrong magnetic order, or give one to a crystal that really has none."], "caution": "Some of these results are doubtful; see the notes after them.", "structure": {"cell": {"a": 18.733, "b": 5.272, "c": 7.509, "beta": 105.66}, "sites": [["Sr", "4i", 0.0958, 0, 0.4567], ["Sr", "4i", 0.171, 0, 0.9786], ["Sr", "4i", 0.2998, 0, 0.6847], ["Sr", "4i", 0.4668, 0, 0.2394], ["Co", "2a", 0, 0, 0], ["Co", "4i", 0.3124, 0, 0.2948], ["N", "4i", 0.0263, 0, 0.79], ["N", "4i", 0.221, 0, 0.3333], ["N", "4i", 0.3214, 0, 0.064], ["N", "4i", 0.3945, 0, 0.4917]], "relaxed_in": "r²SCAN", "starting_structure": "a calculated one from the Materials Project"}, "values": {"neel_temperature_K": null, "mean_field_temperature_K": null, "curie_weiss_temperature_K": -69, "model_keeps_the_order": false, "magnon_bandwidth_meV": null, "mean_spins_with_what_they_induce_μB": {"Co1": 2.68, "Co2": 3.71}, "chief_couplings": [{"pair": "Co2–Co2", "distance_Å": 5.08, "neighbours": 2, "spins": "half opposed", "J_meV": 5.7}, {"pair": "Co2–Co2", "distance_Å": 5.14, "neighbours": 2, "spins": "half opposed", "J_meV": 3.9}, {"pair": "Co2–Co2", "distance_Å": 5.27, "neighbours": 2, "spins": "opposed", "J_meV": -13.0}, {"pair": "Co2–Co2", "distance_Å": 7.51, "neighbours": 2, "spins": "opposed", "J_meV": -4.4}, {"pair": "Co1–Co1", "distance_Å": 5.27, "neighbours": 2, "spins": "opposed", "J_meV": -9.0}, {"pair": "Co1–Co2", "distance_Å": 5.33, "neighbours": 2, "spins": "opposed", "J_meV": -3.6}, {"pair": "Co1–Co2", "distance_Å": 5.33, "neighbours": 2, "spins": "parallel", "J_meV": -0.3}, {"pair": "Co1–Co2", "distance_Å": 5.67, "neighbours": 2, "spins": "parallel", "J_meV": 3.7}]}, "ground_state": {"method": "r²SCAN", "program": "dft", "energy_above_hull_meV_per_atom": 0, "magnetic_order": "antiferromagnetic"}, "notes_on_the_results": {"notes": ["In this calculation it is an insulator, with a gap of 0.10 eV. That is judged on a k-mesh, between whose points so narrow a gap may close. The moments on N1 (0.23 μB), N2 (0.27 μB), N3 (0.28 μB) and N4 (0.24 μB) count as induced, and not as spins.", "All of one atom's couplings add up to: Co1 +30.5, Co2 +39.0 meV. In such a sum each counts as positive where it favours this order. The model fades them out between 7 and 14 Å, and each sum is of the faded ones, though the chief couplings are given whole. Pairs that the crystal's symmetry relates have different couplings in this order, which no Heisenberg model on a rigid lattice would give. The couplings are therefore averaged, and then add up to: Co1 +25.9, Co2 +36.5 meV. In the model, parallel spins lie 25 meV per spin above this order, with the structure held.", "Cooled in UppASD, the model ends in another collinear order, 1.4 meV per spin below this order. That gain is 7.7% of the cooled state's energy. In that state the Co2–Co2 pairs at 5.08 Å that are opposed in this order have a mean cosine of 0.00, and the Co2–Co2 pairs at 6.87 Å that are parallel in this order have a mean cosine of −1.00. That is for the averaged couplings. With those that were calculated, a small turn lowers this order's energy.", "In a classical Monte Carlo (UppASD) the cooled state orders at 83 K, against 148 K in mean field. Since that state isn't the collinear order that was calculated, neither of its temperatures is given as a value. Couplings from small turns may not hold so far from the calculated order, so they suggest only that turning some spins would lower it.", "With the same couplings, quantum spins that all had one S would have mean-field and Curie–Weiss temperatures (S + 1)/S times as large as these classical ones. But the model's moments differ in size, and if the real spins do too, no such factor holds.", "The remaining notes are on the crystal's structure and ground state.", "Calculated moments can open a gap as narrow as this crystal's in one that is really a metal, as r²SCAN's do in TaSe₂, though a real gap may also be wider."]}, "run_times": {"this_property": ["r²SCAN single point (38 atoms, 3×3×3 k-mesh, spin-polarised, light settings): 22 s on 16 vCPUs (AMD EPYC).", "r²SCAN single point with exchange couplings (38 atoms, 48 k-points, spin-polarised): 25 min on 32 vCPUs (AMD EPYC).", "UppASD, classical Heisenberg Monte Carlo temperature scan with the model's ground state (6 spins and 308 couplings per cell, supercells of some thousands of spins): 41 s on 16 vCPUs (AMD EPYC).", "Together these used 14 vCPU-hours."]}}